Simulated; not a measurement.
{"series": "A molecule breaks one of a surface atom's bonds (the etchant: HF; the proton's relay: a group of the surface; the surface: amorphous SiO₂ with 1.4 free OH per nm²; the site: 2; the atom's end groups at first: F; the kind of bond: one to the solid; the earlier steps' gas: HF)", "what_changes": "the number of earlier steps on that atom", "about": "These values are gathered from the members' own records, and the series may have further members that aren't given here. A pair of members is compared in the methods that have both. The methods disagree on it if two put it in opposite orders, each by more than any stated margin, and it's otherwise too close to tell if one is within that margin. Signs are counted likewise. A percentage is null where the mean size is within the margin. Agreement between methods doesn't show that they're right.", "quantities": [{"quantity": "the barrier from the lowest earlier minimum on the surface to the saddle, in eV", "methods_and_checks": [{"for": ["0, (*O)₃SiF, bond to *O (a back bond)", "2, (*O)SiF₃, bond to *O (a back bond)"], "about": "Plane-wave PAW DFT on slabs in VASP 6.6.1, with no zero-point terms. A learned potential proposed the structures, r²SCAN+rVV10 converged them, and any other method is a single point on those. Where 17 saddles from the same search were set against experiments, mostly for small molecules on silicon and metals, r²SCAN+rVV10's energy from the gas was off by 0.38 eV on average (70% of their mean size), and too low in 16. Against seven measured activation energies of eliminations from silanes, halodisilanes and germanes in the gas, r²SCAN+rVV10 with zero-point terms was off by 0.18 eV on average (8%), and missed our mark on the changes between like reactions (0.28 eV off, or about 100% of their mean size). On those molecules ωB97M-V (7%) and CCSD(T) (5%) met our marks. The highest step of one atom's removal didn't predict the measured activation energies of eight whole etches of Si and SiO₂, and missed our mark. Three of those, all by halogens or their atoms, had a stage for which no path to a stable product was found, and the other five were off by 0.8 eV on average (about 80%). These checks, and any counts of repeated searches, are from calculations in our DFT code, another code. The quickest 26 of 28 steps that were searched afresh in both codes had the same sort of outcome, though in one a search found only a part of the path. Their r²SCAN+rVV10 barriers and other energies differed by a mean 0.018 eV (under 2%), and by at most 0.05 eV but for two reaction energies (0.13 and 0.28 eV), whose searches probably found different products. The other 2 weren't compared. RPBE has no dispersion term, so can put a state that dispersion binds, as it does a large adsorbed molecule, far too high. The methods' agreement is therefore also counted without it. A value “on a cluster” is a hybrid's on the slab, corrected to the named method on a cluster that is cut from it, and so isn't independent of that hybrid's."}, {"for": ["1, (*O)₂SiF₂, bond to *O (a back bond)"], "about": "Plane-wave PAW DFT on slabs in VASP 6.6.1, with no zero-point terms. A learned potential proposed the structures, r²SCAN+rVV10 converged them, and any other method is a single point on those. Where 17 saddles from the same search were set against experiments, mostly for small molecules on silicon and metals, r²SCAN+rVV10's energy from the gas was off by 0.38 eV on average (70% of their mean size), and too low in 16. Against seven measured activation energies of eliminations from silanes, halodisilanes and germanes in the gas, r²SCAN+rVV10 with zero-point terms was off by 0.18 eV on average (8%), and missed our mark on the changes between like reactions (0.28 eV off, or about 100% of their mean size). On those molecules ωB97M-V (7%) and CCSD(T) (5%) met our marks. The highest step of one atom's removal didn't predict the measured activation energies of eight whole etches of Si and SiO₂, and missed our mark. Three of those, all by halogens or their atoms, had a stage for which no path to a stable product was found, and the other five were off by 0.8 eV on average (about 80%). These checks, and any counts of repeated searches, are from calculations in our DFT code, another code. The quickest 26 of 28 steps that were searched afresh in both codes had the same sort of outcome, though in one a search found only a part of the path. Their r²SCAN+rVV10 barriers and other energies differed by a mean 0.018 eV (under 2%), and by at most 0.05 eV but for two reaction energies (0.13 and 0.28 eV), whose searches probably found different products. The other 2 weren't compared. RPBE has no dispersion term, so can put a state that dispersion binds, as it does a large adsorbed molecule, far too high. The methods' agreement is therefore also counted without it."}], "members": [{"member": "0, (*O)₃SiF, bond to *O (a back bond)", "note": "Its own record lists a doubt.", "r²SCAN+rVV10": 1.67, "HSE06-D3(BJ)": 1.76, "rev-vdW-DF2": 1.7, "RPBE": 1.94, "ωB97M-V on a cluster": 1.77}, {"member": "1, (*O)₂SiF₂, bond to *O (a back bond)", "note": "Its own record lists a doubt. ", "r²SCAN+rVV10": 1.51, "HSE06-D3(BJ)": 1.58, "rev-vdW-DF2": 1.45, "RPBE": 1.43}, {"member": "2, (*O)SiF₃, bond to *O (a back bond)", "note": "Its own record lists a doubt.", "r²SCAN+rVV10": 2.09, "HSE06-D3(BJ)": 2.16, "rev-vdW-DF2": 1.98, "RPBE": 1.92}], "agreement": {"margin": 0.03, "all methods but RPBE and ωB97M-V on a cluster": {"on_each_member's_sign": {"agree": 3, "disagree": 0}, "on_each_pair's_order": {"agree": 3, "disagree": 0}}, "all methods": {"on_each_member's_sign": {"agree": 3, "disagree": 0}, "on_each_pair's_order": {"agree": 2, "disagree": 0, "too_close_to_tell": 1}}, "HSE06-D3(BJ) against r²SCAN+rVV10": {"on_each_member's_sign": {"agree": 3, "disagree": 0}, "on_each_pair's_order": {"agree": 3, "disagree": 0}, "mean_difference": 0.0767, "mean_absolute_difference_as_percent_of_the_mean_size": 4.4, "mean_absolute_difference_in_changes_between_members_as_percent_of_their_mean_size": 3.4}, "rev-vdW-DF2 against r²SCAN+rVV10": {"on_each_member's_sign": {"agree": 3, "disagree": 0}, "on_each_pair's_order": {"agree": 3, "disagree": 0}, "mean_difference": -0.0467, "mean_absolute_difference_as_percent_of_the_mean_size": 3.8, "mean_absolute_difference_in_changes_between_members_as_percent_of_their_mean_size": 24.1}, "RPBE against r²SCAN+rVV10": {"on_each_member's_sign": {"agree": 3, "disagree": 0}, "on_each_pair's_order": {"agree": 2, "disagree": 0, "too_close_to_tell": 1}, "mean_difference": 0.00667, "mean_absolute_difference_as_percent_of_the_mean_size": 9.9, "mean_absolute_difference_in_changes_between_members_as_percent_of_their_mean_size": 75.9}}}, {"quantity": "the largest rise on the whole way from the reactants to the products, any desorption included, in eV", "methods_and_checks": [{"for": ["0, (*O)₃SiF, bond to *O (a back bond)", "2, (*O)SiF₃, bond to *O (a back bond)"], "about": "Plane-wave PAW DFT on slabs in VASP 6.6.1, with no zero-point terms. A learned potential proposed the structures, r²SCAN+rVV10 converged them, and any other method is a single point on those. Where 17 saddles from the same search were set against experiments, mostly for small molecules on silicon and metals, r²SCAN+rVV10's energy from the gas was off by 0.38 eV on average (70% of their mean size), and too low in 16. Against seven measured activation energies of eliminations from silanes, halodisilanes and germanes in the gas, r²SCAN+rVV10 with zero-point terms was off by 0.18 eV on average (8%), and missed our mark on the changes between like reactions (0.28 eV off, or about 100% of their mean size). On those molecules ωB97M-V (7%) and CCSD(T) (5%) met our marks. The highest step of one atom's removal didn't predict the measured activation energies of eight whole etches of Si and SiO₂, and missed our mark. Three of those, all by halogens or their atoms, had a stage for which no path to a stable product was found, and the other five were off by 0.8 eV on average (about 80%). These checks, and any counts of repeated searches, are from calculations in our DFT code, another code. The quickest 26 of 28 steps that were searched afresh in both codes had the same sort of outcome, though in one a search found only a part of the path. Their r²SCAN+rVV10 barriers and other energies differed by a mean 0.018 eV (under 2%), and by at most 0.05 eV but for two reaction energies (0.13 and 0.28 eV), whose searches probably found different products. The other 2 weren't compared. RPBE has no dispersion term, so can put a state that dispersion binds, as it does a large adsorbed molecule, far too high. The methods' agreement is therefore also counted without it. A value “on a cluster” is a hybrid's on the slab, corrected to the named method on a cluster that is cut from it, and so isn't independent of that hybrid's."}, {"for": ["1, (*O)₂SiF₂, bond to *O (a back bond)"], "about": "Plane-wave PAW DFT on slabs in VASP 6.6.1, with no zero-point terms. A learned potential proposed the structures, r²SCAN+rVV10 converged them, and any other method is a single point on those. Where 17 saddles from the same search were set against experiments, mostly for small molecules on silicon and metals, r²SCAN+rVV10's energy from the gas was off by 0.38 eV on average (70% of their mean size), and too low in 16. Against seven measured activation energies of eliminations from silanes, halodisilanes and germanes in the gas, r²SCAN+rVV10 with zero-point terms was off by 0.18 eV on average (8%), and missed our mark on the changes between like reactions (0.28 eV off, or about 100% of their mean size). On those molecules ωB97M-V (7%) and CCSD(T) (5%) met our marks. The highest step of one atom's removal didn't predict the measured activation energies of eight whole etches of Si and SiO₂, and missed our mark. Three of those, all by halogens or their atoms, had a stage for which no path to a stable product was found, and the other five were off by 0.8 eV on average (about 80%). These checks, and any counts of repeated searches, are from calculations in our DFT code, another code. The quickest 26 of 28 steps that were searched afresh in both codes had the same sort of outcome, though in one a search found only a part of the path. Their r²SCAN+rVV10 barriers and other energies differed by a mean 0.018 eV (under 2%), and by at most 0.05 eV but for two reaction energies (0.13 and 0.28 eV), whose searches probably found different products. The other 2 weren't compared. RPBE has no dispersion term, so can put a state that dispersion binds, as it does a large adsorbed molecule, far too high. The methods' agreement is therefore also counted without it."}], "members": [{"member": "0, (*O)₃SiF, bond to *O (a back bond)", "note": "Its own record lists a doubt.", "r²SCAN+rVV10": 1.67, "HSE06-D3(BJ)": 1.76, "rev-vdW-DF2": 1.7, "RPBE": 1.94, "ωB97M-V on a cluster": 1.77}, {"member": "1, (*O)₂SiF₂, bond to *O (a back bond)", "note": "Its own record lists a doubt. ", "r²SCAN+rVV10": 1.51, "HSE06-D3(BJ)": 1.58, "rev-vdW-DF2": 1.45, "RPBE": 1.43}, {"member": "2, (*O)SiF₃, bond to *O (a back bond)", "note": "Its own record lists a doubt.", "r²SCAN+rVV10": 2.09, "HSE06-D3(BJ)": 2.16, "rev-vdW-DF2": 1.98, "RPBE": 1.92}], "agreement": {"margin": 0.03, "all methods but RPBE and ωB97M-V on a cluster": {"on_each_member's_sign": {"agree": 3, "disagree": 0}, "on_each_pair's_order": {"agree": 3, "disagree": 0}}, "all methods": {"on_each_member's_sign": {"agree": 3, "disagree": 0}, "on_each_pair's_order": {"agree": 2, "disagree": 0, "too_close_to_tell": 1}}, "HSE06-D3(BJ) against r²SCAN+rVV10": {"on_each_member's_sign": {"agree": 3, "disagree": 0}, "on_each_pair's_order": {"agree": 3, "disagree": 0}, "mean_difference": 0.0767, "mean_absolute_difference_as_percent_of_the_mean_size": 4.4, "mean_absolute_difference_in_changes_between_members_as_percent_of_their_mean_size": 3.4}, "rev-vdW-DF2 against r²SCAN+rVV10": {"on_each_member's_sign": {"agree": 3, "disagree": 0}, "on_each_pair's_order": {"agree": 3, "disagree": 0}, "mean_difference": -0.0467, "mean_absolute_difference_as_percent_of_the_mean_size": 3.8, "mean_absolute_difference_in_changes_between_members_as_percent_of_their_mean_size": 24.1}, "RPBE against r²SCAN+rVV10": {"on_each_member's_sign": {"agree": 3, "disagree": 0}, "on_each_pair's_order": {"agree": 2, "disagree": 0, "too_close_to_tell": 1}, "mean_difference": 0.00667, "mean_absolute_difference_as_percent_of_the_mean_size": 9.9, "mean_absolute_difference_in_changes_between_members_as_percent_of_their_mean_size": 75.9}}}, {"quantity": "the saddle's energy from the gas, in eV", "methods_and_checks": [{"for": ["0, (*O)₃SiF, bond to *O (a back bond)", "2, (*O)SiF₃, bond to *O (a back bond)"], "about": "Plane-wave PAW DFT on slabs in VASP 6.6.1, with no zero-point terms. A learned potential proposed the structures, r²SCAN+rVV10 converged them, and any other method is a single point on those. Where 17 saddles from the same search were set against experiments, mostly for small molecules on silicon and metals, r²SCAN+rVV10's energy from the gas was off by 0.38 eV on average (70% of their mean size), and too low in 16. Against seven measured activation energies of eliminations from silanes, halodisilanes and germanes in the gas, r²SCAN+rVV10 with zero-point terms was off by 0.18 eV on average (8%), and missed our mark on the changes between like reactions (0.28 eV off, or about 100% of their mean size). On those molecules ωB97M-V (7%) and CCSD(T) (5%) met our marks. The highest step of one atom's removal didn't predict the measured activation energies of eight whole etches of Si and SiO₂, and missed our mark. Three of those, all by halogens or their atoms, had a stage for which no path to a stable product was found, and the other five were off by 0.8 eV on average (about 80%). These checks, and any counts of repeated searches, are from calculations in our DFT code, another code. The quickest 26 of 28 steps that were searched afresh in both codes had the same sort of outcome, though in one a search found only a part of the path. Their r²SCAN+rVV10 barriers and other energies differed by a mean 0.018 eV (under 2%), and by at most 0.05 eV but for two reaction energies (0.13 and 0.28 eV), whose searches probably found different products. The other 2 weren't compared. RPBE has no dispersion term, so can put a state that dispersion binds, as it does a large adsorbed molecule, far too high. The methods' agreement is therefore also counted without it. A value “on a cluster” is a hybrid's on the slab, corrected to the named method on a cluster that is cut from it, and so isn't independent of that hybrid's."}, {"for": ["1, (*O)₂SiF₂, bond to *O (a back bond)"], "about": "Plane-wave PAW DFT on slabs in VASP 6.6.1, with no zero-point terms. A learned potential proposed the structures, r²SCAN+rVV10 converged them, and any other method is a single point on those. Where 17 saddles from the same search were set against experiments, mostly for small molecules on silicon and metals, r²SCAN+rVV10's energy from the gas was off by 0.38 eV on average (70% of their mean size), and too low in 16. Against seven measured activation energies of eliminations from silanes, halodisilanes and germanes in the gas, r²SCAN+rVV10 with zero-point terms was off by 0.18 eV on average (8%), and missed our mark on the changes between like reactions (0.28 eV off, or about 100% of their mean size). On those molecules ωB97M-V (7%) and CCSD(T) (5%) met our marks. The highest step of one atom's removal didn't predict the measured activation energies of eight whole etches of Si and SiO₂, and missed our mark. Three of those, all by halogens or their atoms, had a stage for which no path to a stable product was found, and the other five were off by 0.8 eV on average (about 80%). These checks, and any counts of repeated searches, are from calculations in our DFT code, another code. The quickest 26 of 28 steps that were searched afresh in both codes had the same sort of outcome, though in one a search found only a part of the path. Their r²SCAN+rVV10 barriers and other energies differed by a mean 0.018 eV (under 2%), and by at most 0.05 eV but for two reaction energies (0.13 and 0.28 eV), whose searches probably found different products. The other 2 weren't compared. RPBE has no dispersion term, so can put a state that dispersion binds, as it does a large adsorbed molecule, far too high. The methods' agreement is therefore also counted without it."}], "members": [{"member": "0, (*O)₃SiF, bond to *O (a back bond)", "note": "Its own record lists a doubt.", "r²SCAN+rVV10": 1.04, "HSE06-D3(BJ)": 1.18, "rev-vdW-DF2": 1.12, "RPBE": 1.63, "ωB97M-V on a cluster": 1.21}, {"member": "1, (*O)₂SiF₂, bond to *O (a back bond)", "note": "Its own record lists a doubt. ", "r²SCAN+rVV10": 0.89, "HSE06-D3(BJ)": 1.03, "rev-vdW-DF2": 0.88, "RPBE": 1.31}, {"member": "2, (*O)SiF₃, bond to *O (a back bond)", "note": "Its own record lists a doubt.", "r²SCAN+rVV10": 1.4, "CCSD(T) on a cluster": 1.75, "HSE06-D3(BJ)": 1.6, "rev-vdW-DF2": 1.39, "RPBE": 1.79, "ωB97M-V on a cluster": 1.6}], "agreement": {"margin": 0.03, "all methods but RPBE and ωB97M-V on a cluster and CCSD(T) on a cluster": {"on_each_member's_sign": {"agree": 3, "disagree": 0}, "on_each_pair's_order": {"agree": 3, "disagree": 0}}, "all methods": {"on_each_member's_sign": {"agree": 3, "disagree": 0}, "on_each_pair's_order": {"agree": 3, "disagree": 0}}, "HSE06-D3(BJ) against r²SCAN+rVV10": {"on_each_member's_sign": {"agree": 3, "disagree": 0}, "on_each_pair's_order": {"agree": 3, "disagree": 0}, "mean_difference": 0.16, "mean_absolute_difference_as_percent_of_the_mean_size": 14.4, "mean_absolute_difference_in_changes_between_members_as_percent_of_their_mean_size": 11.8}, "rev-vdW-DF2 against r²SCAN+rVV10": {"on_each_member's_sign": {"agree": 3, "disagree": 0}, "on_each_pair's_order": {"agree": 3, "disagree": 0}, "mean_difference": 0.02, "mean_absolute_difference_as_percent_of_the_mean_size": 3.0, "mean_absolute_difference_in_changes_between_members_as_percent_of_their_mean_size": 17.6}, "RPBE against r²SCAN+rVV10": {"on_each_member's_sign": {"agree": 3, "disagree": 0}, "on_each_pair's_order": {"agree": 3, "disagree": 0}, "mean_difference": 0.467, "mean_absolute_difference_as_percent_of_the_mean_size": 42.0, "mean_absolute_difference_in_changes_between_members_as_percent_of_their_mean_size": 39.2}, "ωB97M-V on a cluster against r²SCAN+rVV10": {"on_each_member's_sign": {"agree": 2, "disagree": 0}, "on_each_pair's_order": {"agree": 1, "disagree": 0}, "mean_difference": 0.185, "mean_absolute_difference_as_percent_of_the_mean_size": 15.2, "mean_absolute_difference_in_changes_between_members_as_percent_of_their_mean_size": 8.3}}}, {"quantity": "the adsorption energy, in eV", "methods_and_checks": [{"for": ["0, (*O)₃SiF, bond to *O (a back bond)", "2, (*O)SiF₃, bond to *O (a back bond)"], "about": "Plane-wave PAW DFT on slabs in VASP 6.6.1, with no zero-point terms. A learned potential proposed the structures, r²SCAN+rVV10 converged them, and any other method is a single point on those. Where 17 saddles from the same search were set against experiments, mostly for small molecules on silicon and metals, r²SCAN+rVV10's energy from the gas was off by 0.38 eV on average (70% of their mean size), and too low in 16. Against seven measured activation energies of eliminations from silanes, halodisilanes and germanes in the gas, r²SCAN+rVV10 with zero-point terms was off by 0.18 eV on average (8%), and missed our mark on the changes between like reactions (0.28 eV off, or about 100% of their mean size). On those molecules ωB97M-V (7%) and CCSD(T) (5%) met our marks. The highest step of one atom's removal didn't predict the measured activation energies of eight whole etches of Si and SiO₂, and missed our mark. Three of those, all by halogens or their atoms, had a stage for which no path to a stable product was found, and the other five were off by 0.8 eV on average (about 80%). These checks, and any counts of repeated searches, are from calculations in our DFT code, another code. The quickest 26 of 28 steps that were searched afresh in both codes had the same sort of outcome, though in one a search found only a part of the path. Their r²SCAN+rVV10 barriers and other energies differed by a mean 0.018 eV (under 2%), and by at most 0.05 eV but for two reaction energies (0.13 and 0.28 eV), whose searches probably found different products. The other 2 weren't compared. RPBE has no dispersion term, so can put a state that dispersion binds, as it does a large adsorbed molecule, far too high. The methods' agreement is therefore also counted without it. A value “on a cluster” is a hybrid's on the slab, corrected to the named method on a cluster that is cut from it, and so isn't independent of that hybrid's."}, {"for": ["1, (*O)₂SiF₂, bond to *O (a back bond)"], "about": "Plane-wave PAW DFT on slabs in VASP 6.6.1, with no zero-point terms. A learned potential proposed the structures, r²SCAN+rVV10 converged them, and any other method is a single point on those. Where 17 saddles from the same search were set against experiments, mostly for small molecules on silicon and metals, r²SCAN+rVV10's energy from the gas was off by 0.38 eV on average (70% of their mean size), and too low in 16. Against seven measured activation energies of eliminations from silanes, halodisilanes and germanes in the gas, r²SCAN+rVV10 with zero-point terms was off by 0.18 eV on average (8%), and missed our mark on the changes between like reactions (0.28 eV off, or about 100% of their mean size). On those molecules ωB97M-V (7%) and CCSD(T) (5%) met our marks. The highest step of one atom's removal didn't predict the measured activation energies of eight whole etches of Si and SiO₂, and missed our mark. Three of those, all by halogens or their atoms, had a stage for which no path to a stable product was found, and the other five were off by 0.8 eV on average (about 80%). These checks, and any counts of repeated searches, are from calculations in our DFT code, another code. The quickest 26 of 28 steps that were searched afresh in both codes had the same sort of outcome, though in one a search found only a part of the path. Their r²SCAN+rVV10 barriers and other energies differed by a mean 0.018 eV (under 2%), and by at most 0.05 eV but for two reaction energies (0.13 and 0.28 eV), whose searches probably found different products. The other 2 weren't compared. RPBE has no dispersion term, so can put a state that dispersion binds, as it does a large adsorbed molecule, far too high. The methods' agreement is therefore also counted without it."}], "members": [{"member": "0, (*O)₃SiF, bond to *O (a back bond)", "note": "Its own record lists a doubt.", "r²SCAN+rVV10": -0.63, "HSE06-D3(BJ)": -0.57, "rev-vdW-DF2": -0.58, "RPBE": -0.31, "ωB97M-V on a cluster": -0.55}, {"member": "1, (*O)₂SiF₂, bond to *O (a back bond)", "note": "Its own record lists a doubt.", "r²SCAN+rVV10": -0.63, "HSE06-D3(BJ)": -0.56, "rev-vdW-DF2": -0.57, "RPBE": -0.11}, {"member": "2, (*O)SiF₃, bond to *O (a back bond)", "note": "Its own record lists a doubt.", "r²SCAN+rVV10": -0.68, "HSE06-D3(BJ)": -0.56, "rev-vdW-DF2": -0.59, "RPBE": -0.13}], "agreement": {"margin": 0.03, "all methods but RPBE and ωB97M-V on a cluster": {"on_each_member's_sign": {"agree": 3, "disagree": 0}, "on_each_pair's_order": {"agree": 0, "disagree": 0, "too_close_to_tell": 3}}, "all methods": {"on_each_member's_sign": {"agree": 3, "disagree": 0}, "on_each_pair's_order": {"agree": 0, "disagree": 1, "too_close_to_tell": 2}}, "HSE06-D3(BJ) against r²SCAN+rVV10": {"on_each_member's_sign": {"agree": 3, "disagree": 0}, "on_each_pair's_order": {"agree": 0, "disagree": 0, "too_close_to_tell": 3}, "mean_difference": 0.0833, "mean_absolute_difference_as_percent_of_the_mean_size": 12.9, "mean_absolute_difference_in_changes_between_members_as_percent_of_their_mean_size": 120.0}, "rev-vdW-DF2 against r²SCAN+rVV10": {"on_each_member's_sign": {"agree": 3, "disagree": 0}, "on_each_pair's_order": {"agree": 0, "disagree": 0, "too_close_to_tell": 3}, "mean_difference": 0.0667, "mean_absolute_difference_as_percent_of_the_mean_size": 10.3, "mean_absolute_difference_in_changes_between_members_as_percent_of_their_mean_size": 80.0}, "RPBE against r²SCAN+rVV10": {"on_each_member's_sign": {"agree": 3, "disagree": 0}, "on_each_pair's_order": {"agree": 0, "disagree": 1, "too_close_to_tell": 2}, "mean_difference": 0.463, "mean_absolute_difference_as_percent_of_the_mean_size": 71.6, "mean_absolute_difference_in_changes_between_members_as_percent_of_their_mean_size": 460.0}}}, {"quantity": "the reaction energy, in eV", "methods_and_checks": [{"for": ["0, (*O)₃SiF, bond to *O (a back bond)", "2, (*O)SiF₃, bond to *O (a back bond)"], "about": "Plane-wave PAW DFT on slabs in VASP 6.6.1, with no zero-point terms. A learned potential proposed the structures, r²SCAN+rVV10 converged them, and any other method is a single point on those. Where 17 saddles from the same search were set against experiments, mostly for small molecules on silicon and metals, r²SCAN+rVV10's energy from the gas was off by 0.38 eV on average (70% of their mean size), and too low in 16. Against seven measured activation energies of eliminations from silanes, halodisilanes and germanes in the gas, r²SCAN+rVV10 with zero-point terms was off by 0.18 eV on average (8%), and missed our mark on the changes between like reactions (0.28 eV off, or about 100% of their mean size). On those molecules ωB97M-V (7%) and CCSD(T) (5%) met our marks. The highest step of one atom's removal didn't predict the measured activation energies of eight whole etches of Si and SiO₂, and missed our mark. Three of those, all by halogens or their atoms, had a stage for which no path to a stable product was found, and the other five were off by 0.8 eV on average (about 80%). These checks, and any counts of repeated searches, are from calculations in our DFT code, another code. The quickest 26 of 28 steps that were searched afresh in both codes had the same sort of outcome, though in one a search found only a part of the path. Their r²SCAN+rVV10 barriers and other energies differed by a mean 0.018 eV (under 2%), and by at most 0.05 eV but for two reaction energies (0.13 and 0.28 eV), whose searches probably found different products. The other 2 weren't compared. RPBE has no dispersion term, so can put a state that dispersion binds, as it does a large adsorbed molecule, far too high. The methods' agreement is therefore also counted without it. A value “on a cluster” is a hybrid's on the slab, corrected to the named method on a cluster that is cut from it, and so isn't independent of that hybrid's."}, {"for": ["1, (*O)₂SiF₂, bond to *O (a back bond)"], "about": "Plane-wave PAW DFT on slabs in VASP 6.6.1, with no zero-point terms. A learned potential proposed the structures, r²SCAN+rVV10 converged them, and any other method is a single point on those. Where 17 saddles from the same search were set against experiments, mostly for small molecules on silicon and metals, r²SCAN+rVV10's energy from the gas was off by 0.38 eV on average (70% of their mean size), and too low in 16. Against seven measured activation energies of eliminations from silanes, halodisilanes and germanes in the gas, r²SCAN+rVV10 with zero-point terms was off by 0.18 eV on average (8%), and missed our mark on the changes between like reactions (0.28 eV off, or about 100% of their mean size). On those molecules ωB97M-V (7%) and CCSD(T) (5%) met our marks. The highest step of one atom's removal didn't predict the measured activation energies of eight whole etches of Si and SiO₂, and missed our mark. Three of those, all by halogens or their atoms, had a stage for which no path to a stable product was found, and the other five were off by 0.8 eV on average (about 80%). These checks, and any counts of repeated searches, are from calculations in our DFT code, another code. The quickest 26 of 28 steps that were searched afresh in both codes had the same sort of outcome, though in one a search found only a part of the path. Their r²SCAN+rVV10 barriers and other energies differed by a mean 0.018 eV (under 2%), and by at most 0.05 eV but for two reaction energies (0.13 and 0.28 eV), whose searches probably found different products. The other 2 weren't compared. RPBE has no dispersion term, so can put a state that dispersion binds, as it does a large adsorbed molecule, far too high. The methods' agreement is therefore also counted without it."}], "members": [{"member": "0, (*O)₃SiF, bond to *O (a back bond)", "note": "Its own record lists a doubt. It's to the lowest product found, which is at another bond or site than the path. The path's own is -1.32 eV in r²SCAN+rVV10.", "r²SCAN+rVV10": -2.17, "HSE06-D3(BJ)": -2.04, "rev-vdW-DF2": -1.83, "RPBE": -1.53}, {"member": "1, (*O)₂SiF₂, bond to *O (a back bond)", "note": "Its own record lists a doubt. It's to the lowest product found, which is at another bond or site than the path. The path's own is -0.07 eV in r²SCAN+rVV10.", "r²SCAN+rVV10": -0.57, "HSE06-D3(BJ)": -0.55, "rev-vdW-DF2": -0.57, "RPBE": -0.59}, {"member": "2, (*O)SiF₃, bond to *O (a back bond)", "note": "Its own record lists a doubt. It's to the lowest product found. The path's own is +0.00 eV in r²SCAN+rVV10.", "r²SCAN+rVV10": -0.11, "HSE06-D3(BJ)": -0.03, "rev-vdW-DF2": -0.15, "RPBE": -0.47}], "agreement": {"margin": 0.03, "all methods but RPBE": {"on_each_member's_sign": {"agree": 2, "disagree": 0, "too_close_to_tell": 1}, "on_each_pair's_order": {"agree": 3, "disagree": 0}}, "all methods": {"on_each_member's_sign": {"agree": 2, "disagree": 0, "too_close_to_tell": 1}, "on_each_pair's_order": {"agree": 3, "disagree": 0}}, "HSE06-D3(BJ) against r²SCAN+rVV10": {"on_each_member's_sign": {"agree": 2, "disagree": 0, "too_close_to_tell": 1}, "on_each_pair's_order": {"agree": 3, "disagree": 0}, "mean_difference": 0.0767, "mean_absolute_difference_as_percent_of_the_mean_size": 8.1, "mean_absolute_difference_in_changes_between_members_as_percent_of_their_mean_size": 5.3}, "rev-vdW-DF2 against r²SCAN+rVV10": {"on_each_member's_sign": {"agree": 3, "disagree": 0}, "on_each_pair's_order": {"agree": 3, "disagree": 0}, "mean_difference": 0.1, "mean_absolute_difference_as_percent_of_the_mean_size": 13.3, "mean_absolute_difference_in_changes_between_members_as_percent_of_their_mean_size": 18.4}, "RPBE against r²SCAN+rVV10": {"on_each_member's_sign": {"agree": 3, "disagree": 0}, "on_each_pair's_order": {"agree": 3, "disagree": 0}, "mean_difference": 0.0867, "mean_absolute_difference_as_percent_of_the_mean_size": 35.8, "mean_absolute_difference_in_changes_between_members_as_percent_of_their_mean_size": 48.5}}}]}